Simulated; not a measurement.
{"formula": "Bi2MnF11", "space_group": "C2/c", "property": "band gap", "method": {"name": "HSE06, without phonons or spin–orbit coupling", "program": "dft", "known_error": "In our tests HSE06 left no gap in two magnets that are measured to have one of about 1 eV or more."}, "notes": ["The calculation keeps the crystal's symmetry, so it could miss a gap that needs orbitals or charges to order, or atoms to pair.", "The remaining notes are on the crystal's structure and ground state.", "r²SCAN+U can choose the wrong magnetic order, or give one to a crystal that really has none."], "caution": "The crystal's structure or ground state is in some doubt; see the notes after the results.", "structure": {"cell": {"a": 14.522, "b": 8.127, "c": 8.819, "beta": 127.95}, "sites": [["Bi", "8f", 0.185, 0.0611, 0.2232], ["Mn", "4e", 0, 0.4274, 0.25], ["F", "4a", 0, 0, 0], ["F", "8f", 0.0689, 0.2627, 0.2011], ["F", "8f", 0.0658, 0.4224, 0.705], ["F", "8f", 0.1314, 0.4135, 0.4989], ["F", "8f", 0.1724, 0.0046, 0.9565], ["F", "8f", 0.2443, 0.1983, 0.7844]], "relaxed_in": "r²SCAN+U (U = 1.7 eV on Mn)", "starting_structure": "a calculated one from the Alexandria database"}, "values": {"band_gap_eV": 0.0, "sizes_of_the_largest_moments_within_atomic_spheres_μB": {"Mn": 2.46}}, "ground_state": {"method": "r²SCAN+U", "program": "dft", "energy_above_hull_meV_per_atom": 34, "band_gap_eV": 0.0, "band_gap_with_spin_orbit_eV": 0.0, "magnetic_order": "ferromagnetic", "kind_of_order_is_decided_in_this_method": false}, "notes_on_the_results": {"notes": ["Neither spin has a gap at the Fermi level in HSE06.", "The remaining notes are on the crystal's structure and ground state.", "The crystal's relaxation moved far from the starting structure.", "The magnetic order is undecided, since the lowest states are too close to rank with confidence.", "The ground state's Fermi level lies about 1.1 eV below a gap of about 1.7 eV, with 2 holes between them for every 28 atoms.", "The crystal comes out as a metal with its U, which suits insulators: a U favours moments, and an order of charges or orbitals that would open a gap can be missed."]}, "run_times": {"this_property": ["HSE06 single point with band energies, 2 runs (28 atoms, 45 k-points, bands at 8 k-points, spin-polarised): 98 to 99 s each on 32 vCPUs (AMD EPYC).", "PBEsol+U single point, 6 runs (28 atoms, 9 k-points, spin-polarised): 11 to 26 s each on 4 vCPUs (AMD EPYC), summing to 95 s.", "PBEsol+U search for the lowest filling of the orbitals (28 atoms, 9 k-points, spin-polarised, light settings): 44 s on 4 vCPUs (AMD EPYC).", "Together these used 1.9 vCPU-hours."]}}